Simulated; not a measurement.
{"formula": "Y4BiSb2Se", "space_group": "P2/m", "property": "relaxed structure and formation energy", "method": {"name": "r²SCAN+rVV10", "program": "dft"}, "notes": ["A learned potential took the relaxation's first steps, and DFT finished it. No distortion of lower symmetry was looked for, except any that an order of spins or orbitals brings, so the crystal may be unstable against one.", "The values with spin–orbit coupling rest on a further run, with no atom moved. All the others leave it out.", "The hull is built from a list of measured and predicted phases of these elements, in the same method. Most of those were relaxed by a learned potential and then loosely by DFT, which in a few left the potential's cell as it was.", "In our tests the cohesive energies of 22 transition metals missed by 0.4 eV per atom on average, and a compound carries its elements' errors in proportion.", "Without spin–orbit coupling, which lowers free atoms of Tl, Pb, Bi and Po, the cohesive energy is too high.", "The states at the Fermi level are averaged over about 0.1 eV.", "A label such as Y1 counts that element's sites, in the structure's order.", "The formation energy is relative to hcp Y (ferromagnetic in r²SCAN+rVV10, unlike the real metal; the moments lower that metal by about 40 meV per Y atom), rhombohedral Bi, rhombohedral Sb and trigonal Se.", "Our list of phases has no other structure of this formula, so none was compared."], "values": {"formation_energy_eV_per_atom": -1.498, "energy_above_hull_meV_per_atom": 13, "cohesive_energy_eV_per_atom": 5.02, "band_gap_eV": 0.0, "states_at_fermi_level_per_eV_per_atom": 0.24, "unenhanced_sommerfeld_coefficient_mJ_per_K2_per_mol_of_atoms": 0.57, "density_g_per_cm3": 6.45, "volume_Å3_per_atom": 28.54, "magnetic_order": "none", "formation_energy_with_spin_orbit_eV_per_atom": -1.494, "band_gap_with_spin_orbit_eV": 0.0, "states_at_fermi_level_with_spin_orbit_per_eV_per_atom": 0.25, "dimensions_of_bonding": 3, "is_polar": false, "nearest_neighbours_Å": {"Y–Sb": 3.03, "Y–Se": 3.03, "Y–Bi": 3.08}, "neighbours": {"Y1": "3 Sb (1 at 3.03 and 2 at 3.08 Å), 2 Se at 3.04 Å and 1 Bi at 3.08 Å", "Y2": "1 Se at 3.03 Å, 3 Sb (2 at 3.03 and 1 at 3.08 Å) and 2 Bi at 3.08 Å", "Bi": "6 Y at 3.08 Å [octahedron]", "Sb1": "6 Y at 3.08 Å [octahedron]", "Sb2": "6 Y at 3.03 Å [octahedron]", "Se": "6 Y (2 at 3.03 and 4 at 3.04 Å) [SeY₆ octahedron]"}, "lowest_mixture_of_other_formulas": [{"formula": "Y3Sb2Se", "space_group": "Immm", "share_of_atoms": 0.75, "formation_energy_eV_per_atom": -1.634, "structure_is_from": "OQMD"}, {"formula": "YBi", "space_group": "Fm-3m", "share_of_atoms": 0.25, "formation_energy_eV_per_atom": -1.141, "structure_is_from": "the Materials Project"}], "energy_above_that_mixture_meV_per_atom": 13}, "structure": {"cell": {"a": 7.484, "b": 4.323, "c": 7.488, "beta": 109.52}, "sites": [["Y", "2m", 0.2486, 0, 0.7448], ["Y", "2n", 0.2516, 0.5, 0.2559], ["Bi", "1a", 0, 0, 0], ["Sb", "1e", 0.5, 0.5, 0], ["Sb", "1g", 0.5, 0, 0.5], ["Se", "1f", 0, 0.5, 0.5]], "relaxed_in": "r²SCAN+rVV10", "before_relaxation": {"source": "a calculated one from the Alexandria database", "space_group": "P2/m", "cell": {"a": 7.519, "b": 4.349, "c": 7.528, "beta": 109.4}, "sites": [["Y", "2m", 0.2483, 0, 0.744], ["Y", "2n", 0.2517, 0.5, 0.2571], ["Bi", "1a", 0, 0, 0], ["Sb", "1e", 0.5, 0.5, 0], ["Sb", "1g", 0.5, 0, 0.5], ["Se", "1f", 0, 0.5, 0.5]]}}, "notes_on_the_results": {"notes": ["No lower state came from starting with parallel spins."], "on_the_method": {"known_error": "On compounds with a large volume per atom in our tests, it missed measured formation enthalpies by 0.06 eV per atom and volumes by 1.7% on average. Its competing phases and elements may have used any of our builds. Put on one zero, their energies agreed within 0.13 meV per atom in nine of ten, but about one magnetic run in fifty ended in another state."}}, "run_times": {"relaxation_and_ground_state": ["The learned potential PET-MAD, first guess at the structure, which DFT may not use (8 atoms): 13 s on 4 vCPUs (AMD EPYC).", "r²SCAN+rVV10 single point, 2 runs (8 atoms): 13 s (128 k-points, light settings) and 15 s (48 k-points, spin-polarised) on 4 vCPUs (AMD EPYC).", "r²SCAN+rVV10 single point, 3 runs (8 atoms): from 6 s (128 k-points, spin-polarised, light settings) to 10 s (384 k-points) on 16 vCPUs (AMD EPYC), summing to 23 s.", "r²SCAN+rVV10 relaxation (8 atoms, 168 k-points, 4 steps): 6 s on 16 vCPUs (AMD EPYC).", "r²SCAN+rVV10 single point with band energies (8 atoms, 224 k-points, bands at 311 k-points): 11 s on 16 vCPUs (AMD EPYC).", "r²SCAN+rVV10 single point with density of states (8 atoms, 80 k-points, 640-point k-mesh for the density of states): 10 s on 16 vCPUs (AMD EPYC).", "r²SCAN+rVV10+SOC single point with density of states (8 atoms, 80 k-points, 640-point k-mesh for the density of states): 28 s on 16 vCPUs (AMD EPYC).", "Together these used 24 vCPU-minutes."]}}